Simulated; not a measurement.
{"fragment": "MeCp", "formula": "C6H7", "abbreviations": {"MeCp": "methylcyclopentadienyl, C6H7"}, "face": "Al₃Sc(111)", "about": "Part of a network of reactions for the thermal atomic layer deposition of Al3Sc on itself. The slab was cut from the crystal at rev-vdW-DF2's lattice (a = 4.094 Å), and is 7.3 Å thick, with its lowest 50% of atoms held and Al and Sc outermost. In rev-vdW-DF2 it had the lowest surface energy of 9 endings of 5 low-index faces that aren't polar, each in its smallest cell, at chemical potentials midway between those of the film's equilibria with its two neighbouring solids. In rev-vdW-DF2's tests of this slab with Cl, CO and an adatom, a finer k-mesh than the energies' moved an energy of adsorption by up to 0.03 eV (2.3%), a wider cell (where the site was the same) by 0.04 eV (2.8%), and more held layers by 0.11 eV (7.6%), where the percentages are of those energies' mean size.", "method": "Plane-wave PAW DFT. rev-vdW-DF2 made the structures and vibrations, from starts that learned potentials proposed, and r²SCAN+rVV10, optB88-vdW and RPBE are single points on those structures. optB88-vdW is close kin to rev-vdW-DF2, so their agreement shows little, and RPBE has no dispersion, so it binds large fragments too weakly. A star marks what is adsorbed. Each fragment is alone in its cell on a clean face, where a film that grows is crowded and rough. Energies are electronic, with no zero-point energy unless they say so. The slab is Al48Sc16, with its lowest 32 atoms held, in a cell of 1.16 nm² by 25 Å, with a dipole correction. Its k-mesh is 2×2 shifted for structures and 3×3 shifted for energies, which are extrapolated from a Gaussian smearing of 0.2 eV. Each energy had a search for lower electronic states. rev-vdW-DF2's also tested for a magnet, and the other methods have spin only where it found one. Free molecules and solids were relaxed in rev-vdW-DF2 too, in cells and meshes of their own, and each method has one cutoff for them and the slab. Atoms count as bonded within 1.22 times the sum of their covalent radii plus 0.1 Å, and hollows of different stacking aren't told apart. Wavenumbers are with the slab held still, so by the reduced mass the stretch of a bond to one of its atoms is too low, by up to about half where that atom is much the lighter.", "search": "The learned potential PET-MAD relaxed 112 starts, which were made by docking it at random sites. It then tried 96 changes to the lowest. Another learned potential relaxed 144 more starts. DFT relaxed 5 of the proposed structures.", "known_errors": ["Against 9 binding energies of H, O and small molecules on Ru, Rh and Ir, derived from measurements, the mean absolute error was 0.33 eV (29% of the mean size) in rev-vdW-DF2, 0.49 (43%) in r²SCAN+rVV10, 0.33 (29%) in optB88-vdW and 0.29 (25%) in RPBE. In rev-vdW-DF2, all of them were too strong. RPBE's error is mostly that of NH₃ and two alkanes, which it binds too weakly or not at all. In rev-vdW-DF2, 7 differences between them of over 0.2 eV (0.61 on average) were 25% off, and 100% had the right sign. So rev-vdW-DF2 missed our pass mark (0.2 eV and 25%, with differences under 50% off and 85% right in sign). Trends between faces are barely tested. No measured case had a halogen, a precursor or a large ligand, or was on Mo or a compound.", "A random 75 early fragments were searched again, about three times as hard and from another seed. In rev-vdW-DF2 that found a state over 0.1 eV lower (3% of a mean formation energy) in 6 of them, by at most 0.8 eV. The larger ones among them had had about 50 to 65 starts on PET-MAD, where later ones have 112."], "formation_energy_eV": {"reaction": "6 CH4(g) → (MeCp)* + 8.5 H2(g)", "rev-vdW-DF2": 4.85, "r²SCAN+rVV10": 5.69, "optB88-vdW": 4.81, "RPBE": 6.64, "range": "1.83 eV, 33% of their mean size (0.88 eV without RPBE)", "signs": "agree"}, "in_rev-vdW-DF2": {"bonded": "C to 1 Sc (×5)", "bonds_to_the_slab_Å": {"C5–Sc(s)": [2.6], "C6–Sc(s)": [2.54], "C8–Sc(s)": [2.53], "C10–Sc(s)": [2.53], "C12–Sc(s)": [2.54]}, "own_bonds_Å": {"C1–C5": 1.5, "C5–C6": 1.42, "C6–C8": 1.43, "C8–C10": 1.42, "C5–C12": 1.42, "C10–C12": 1.43}, "bader_charge_e": -0.62, "bader_charges_e": {"C1": 0.03, "C5": -0.1, "C6": -0.17, "C8": -0.18, "C10": -0.18, "C12": -0.17}, "work_function_eV": {"clean": 4.43, "with_it": 3.98}, "d_band_centre_of_the_bonded_atoms_when_clean_eV": 1.95, "largest_move_of_a_slab_atom_Å": 0.45, "wavenumbers_cm-1": "31 67 72 164 173 219 257 313 318 588 591 624 765 770 811 813 860 913 955 1005 1007 1024 1040 1210 1214 1326 1356 1366 1372 1420 1439 1464 2920 2974 2997 3095 3104 3111 3117", "structure_Å": "C1 0.00 0.00 3.14; H2 0.01 0.01 4.24; H3 0.05 -1.05 2.81; H4 0.92 0.51 2.80; C5 -1.24 0.68 2.65; C6 -2.52 0.08 2.52; H7 -2.73 -0.98 2.66; C8 -3.50 1.10 2.38; H9 -4.58 0.96 2.43; C10 -2.82 2.35 2.38; H11 -3.28 3.33 2.44; C12 -1.42 2.09 2.52; H13 -0.64 2.83 2.67; Sc(s) -2.12 1.17 0.26"}, "run_times": ["a search for a fragment's poses with the learned potential PET-MAD (77 atoms): 967 s on 16 vCPUs (AMD EPYC).", "relaxations with a learned potential, and not DFT (77 atoms): 30 s on one shared H100.", "rev-vdW-DF2 relaxation of a slab, 6 runs (64 to 77 atoms): 17 to 384 s each on 16 vCPUs (AMD EPYC).", "rev-vdW-DF2 single point on a slab, with a search for lower electronic states, 3 runs (64 to 77 atoms): 14 to 286 s each on 16 vCPUs (AMD EPYC).", "r²SCAN+rVV10 single point on a slab, with a search for lower electronic states, 2 runs (64 to 77 atoms): 59 to 111 s each on 16 vCPUs (AMD EPYC).", "optB88-vdW single point on a slab, with a search for lower electronic states, 2 runs (64 to 77 atoms): 23 to 34 s each on 16 vCPUs (AMD EPYC).", "RPBE single point on a slab, with a search for lower electronic states, 2 runs (64 to 77 atoms): 12 to 32 s each on 16 vCPUs (AMD EPYC).", "rev-vdW-DF2 force constants of an adsorbate by finite differences in the DFT code, 3 runs (77 atoms): 276 to 291 s each on 16 vCPUs (AMD EPYC)."]}